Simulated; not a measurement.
{"formula": "Ca2TiNbN4", "space_group": "P2/m", "property": "electric field gradients and quadrupole couplings", "method": {"name": "r²SCAN", "program": "dft", "known_error": "In our tests on 74 crystals, 83 quadrupole couplings of various elements lay typically 10% from the measured ones, and within 25% four times in five, though small ones can be far off."}, "notes": ["The gradients are for atoms at rest. Vzz is the tensor's principal value of largest size. A coupling is the size of eQVzz/h, for the isotope's tabulated quadrupole moment Q (Stone, IAEA, INDC(NDS)-0833, 2021). A site's number counts its element's sites in the structure's order."], "caution": "Some of these results are doubtful; see the notes after them.", "values": {"sites": {"Ca1": {"Vzz_1e21_V_per_m2": -3.23, "asymmetry": 0.11, "isotope": "43Ca", "quadrupole_coupling_size_MHz": 3.19, "highest_NQR_line_MHz": 0.682}, "Ca2": {"Vzz_1e21_V_per_m2": -3.09, "asymmetry": 0.08, "isotope": "43Ca", "quadrupole_coupling_size_MHz": 3.04, "highest_NQR_line_MHz": 0.652}, "Ti": {"Vzz_1e21_V_per_m2": 0.7, "asymmetry": 0.83, "isotope": "49Ti", "quadrupole_coupling_size_MHz": 4.18, "highest_NQR_line_MHz": 0.83}, "Nb": {"Vzz_1e21_V_per_m2": 1.9, "asymmetry": 0.7, "Vzz_axis": "along b", "isotope": "93Nb", "quadrupole_coupling_size_MHz": 14.7, "highest_NQR_line_MHz": 2.35}, "N1": {"Vzz_1e21_V_per_m2": -0.76, "asymmetry": 0.42, "isotope": "14N", "quadrupole_coupling_size_MHz": 0.377, "highest_NQR_line_MHz": 0.322}, "N2": {"Vzz_1e21_V_per_m2": 0.49, "asymmetry": 0.96, "isotope": "14N", "quadrupole_coupling_size_MHz": 0.241, "highest_NQR_line_MHz": 0.238}}}, "structure": {"cell": {"a": 5.449, "b": 3.152, "c": 5.791, "beta": 108.24}, "sites": [["Ca", "1a", 0, 0, 0], ["Ca", "1e", 0.5, 0.5, 0], ["Ti", "1f", 0, 0.5, 0.5], ["Nb", "1g", 0.5, 0, 0.5], ["N", "2m", 0.236, 0, 0.7073], ["N", "2n", 0.2615, 0.5, 0.2887]], "relaxed_in": "r²SCAN", "starting_structure": "a calculated one from the Alexandria database"}, "ground_state": {"method": "r²SCAN", "program": "dft", "energy_above_hull_meV_per_atom": 38, "magnetic_order": "none"}, "notes_on_the_results": {"notes": ["By Löwdin's projections, Nb's d orbitals hold 3.52 electrons, and dxy + dx²−y² − (dxz + dyz)/2 − dz² is +0.04, with z along the axis of Vzz. These counts move charge from anions to cations, so they compare only between sites with like neighbours, and to about 0.03 electron. A positive imbalance makes Vzz more positive, but uneven p orbitals, which aren't counted, often outweigh it.", "At Ca1, Ca2, Ti, N1 and N2, a coarser mesh of k-points may change the gradient by up to a quarter, or by 0.04 × 10²¹ V/m² where it is small.", "Where the asymmetry is near 1, Vzz's sign and axis say little."]}, "run_times": {"this_property": ["r²SCAN single point with electric field gradients, 2 runs (8 atoms): 15 s (1,936 k-points) and 30 s (4,056 k-points) on 16 vCPUs (AMD EPYC).", "r²SCAN single point (8 atoms, 936 k-points): 10 s on 16 vCPUs (AMD EPYC).", "Together these used 15 vCPU-minutes."]}}